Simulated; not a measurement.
{"material": "amorphous SiO₂/largely crystalline HfO₂ with an oxide layer of Lu", "family": "dipole layers between amorphous silica and largely crystalline hafnia", "design": {"dopant": "Lu", "codopant": null, "share": 50}, "added_cations_1e14_per_cm2": {"Lu": 7.26}, "method": "Learned potentials made this structure. NEP89 quenched the two films, and PET-MAD relaxed them, and then, with every mass set to 25 u, melted the middle of the stack at 5000 K, held it at 3200 K for 4.5 ps, cooled it to 1400 K in 9 ps and then to 100 K, and relaxed it. r²SCAN at 500 eV (PAW, Γ point, dipole correction) then relaxed it for up to 12 steps, towards 0.12 eV/Å. Atoms tagged 0 stayed where the potentials put them, and those tagged 2 moved as one body. The undoped stacks' and crystalline oxides' values were calculated beforehand in the DFT code, with the same PAW files. A threshold shift is the vacuum step of a blank, which is the same stack with a layer of HfO₂, less this stack's.", "check_against_measurements": "This method missed its check: for six elements, differences between mean shifts were 0.32 V off, where 0.25 was allowed and predicting no change gives 0.44. That supports a large change's direction, and not its size. The other quantities are unchecked. No measured shift was compared for Lu.", "limits": "There is no silicon channel, gate metal or fixed charge, and the layer was put at the interface by hand. The potentials have no explicit long-range electrostatics. PET-MAD's energies favour large dipoles more than r²SCAN's do, so it probably exaggerates differences between layers. The slab's free faces can set its gap. The melt's height is fixed by an assumed volume for each oxide, which the added thickness mostly repeats.", "note": "This is one small glass. Its step scatters from glass to glass by 0.6 to 1.2 V, depending on the layer, so only the mean of many is a prediction. A state's shares are as the DFT code divides it among the atoms, and another division would give other shares.", "zero_of_the_shifts": "The blank only adds HfO₂ to HfO₂, which should shift nothing, yet its vacuum step lies 0.26 ± 0.05 V from that of the stack with no layer, for an unknown cause. So the zero of these shifts is unsure by about that much, and those from the blank were mostly more negative than the measured ones. This layer's mean shift is negative from the blank and positive from the stack with no layer, so the calculation doesn't show which way it moves a threshold.", "threshold_shift_of_all_cells_V": {"mean": -0.252, "standard_error": 0.076, "cells": 128, "mean_from_the_stack_with_no_layer": 0.013}, "r2SCAN": {"vacuum_step_hafnia_less_silica_eV": -2.212, "slab_gap_eV": 4.148, "highest_filled_state_shares": {"O": 0.83, "Si": 0.03, "Hf": 0.0, "Lu": 0.14}, "lowest_empty_state_shares": {"O": 0.42, "Si": 0.0, "Hf": 0.56, "Lu": 0.02}, "threshold_shift_V": 0.552, "largest_force_left_eV_per_angstrom": 0.113, "dopants": {"Lu": {"effective_coordination_number": 4.68, "oxygen_bond_angstrom": 2.168, "share_of_its_oxygens_on_Si": 0.58, "share_of_its_oxygens_on_Hf": 0.55}}, "Si_O_Si_bridges": 38, "oxygens_on_one_Si": 20, "O_O_bonds": 0}, "structure_from_the_learned_potentials": {"cell_angstrom": [10.5, 10.5, 29.0], "elements": "O O O O O O Si O O O O Si O Si O O O O O O Si Si O O O Si O O Si Si O O Si O O O Si Si O O O Si O Si O Si O O O O O Si Si Si O O Si Si O Si O Si O Si O O O Si O O O Si O Hf Hf O O Hf O Hf Hf O O Hf O O Hf O O O O O Hf Hf Hf O O O O O O Hf O Hf O O O Hf O Hf O Hf Hf Hf O O Hf O O O O O O Hf O O O O O O O O Hf O O O Hf Hf O O Hf Hf O O Lu O O Lu O O O Lu O Lu O Lu O O Lu O O Lu O Lu", "tags": "01110010100100101010101110010100001011001011010001100111001001001101110112221122112222222111111122212222122211122111112121111222112112212122211111111111111111111111", "positions_angstrom": [[5.513, 0.102, 5.514], [9.591, 0.877, 9.867], [10.308, 5.371, 11.894], [6.03, 6.991, 10.49], [1.048, 9.253, 6.277], [4.401, 6.578, 8.402], [4.341, 3.591, 9.7], [0.268, 1.223, 5.473], [6.457, 5.13, 12.578], [9.171, 1.807, 7.459], [7.974, 6.078, 5.344], [3.501, 1.276, 15.915], [6.774, 4.021, 6.323], [9.333, 6.546, 8.086], [0.504, 3.307, 13.716], [2.059, 8.61, 8.591], [8.919, 3.09, 12.186], [5.366, 3.629, 8.404], [9.518, 6.636, 9.701], [2.837, 3.448, 8.964], [5.072, 7.686, 9.362], [8.251, 4.642, 6.123], [4.53, 4.924, 10.668], [8.89, 10.445, 12.626], [4.356, 10.422, 15.772], [6.03, 10.327, 8.528], [4.247, 4.987, 6.36], [6.349, 0.225, 10.054], [10.263, 1.562, 8.611], [2.245, 8.716, 10.193], [8.074, 7.434, 7.531], [4.642, 2.486, 6.105], [9.298, 1.867, 5.839], [9.106, 3.44, 5.401], [0.709, 6.692, 15.11], [2.879, 0.58, 6.013], [10.428, 3.73, 12.229], [0.335, 6.277, 10.623], [4.71, 0.629, 7.987], [7.489, 8.835, 5.418], [3.474, 1.724, 17.547], [4.408, 0.924, 6.397], [1.247, 7.611, 10.927], [1.262, 8.167, 14.927], [7.22, 0.104, 7.474], [5.453, 5.899, 11.592], [5.75, 8.758, 8.291], [9.016, 5.047, 7.512], [2.831, 7.26, 6.457], [0.121, 9.132, 14.299], [2.224, 10.159, 10.833], [1.318, 0.357, 6.393], [1.547, 7.996, 7.183], [1.429, 3.744, 9.707], [4.553, 6.89, 12.662], [1.301, 5.352, 9.72], [7.268, 7.373, 6.098], [4.265, 6.544, 6.78], [6.034, 7.762, 15.801], [5.257, 3.793, 6.792], [1.049, 0.831, 7.93], [3.216, 6.476, 13.519], [5.643, 7.14, 6.138], [7.098, 10.354, 5.862], [4.516, 2.37, 10.703], [3.926, 8.444, 10.268], [0.276, 7.023, 7.466], [9.259, 10.035, 14.112], [2.616, 8.0, 13.865], [0.24, 3.09, 8.883], [8.124, 0.929, 5.201], [7.675, 7.794, 15.437], [2.181, 4.71, 20.044], [0.361, 1.882, 23.369], [0.361, 7.137, 23.367], [5.614, 3.035, 23.79], [0.218, 7.424, 18.068], [4.996, 5.974, 16.467], [9.115, 8.287, 23.792], [9.112, 9.722, 22.263], [0.276, 0.885, 19.65], [9.01, 10.031, 20.15], [2.106, 8.284, 23.793], [7.361, 7.138, 23.372], [7.36, 0.633, 21.782], [3.86, 0.633, 21.78], [2.111, 4.471, 22.27], [5.612, 8.286, 23.799], [9.112, 5.844, 23.74], [5.6, 9.923, 20.092], [2.049, 1.398, 15.194], [2.267, 7.2, 19.531], [5.652, 8.983, 18.316], [1.845, 8.779, 18.26], [7.282, 1.002, 19.58], [9.235, 7.22, 20.027], [7.364, 3.359, 21.976], [3.861, 5.884, 21.785], [0.364, 5.876, 21.787], [7.911, 9.123, 14.565], [0.363, 3.35, 21.978], [3.86, 7.135, 23.372], [5.608, 0.595, 23.737], [2.11, 9.72, 22.262], [2.023, 1.96, 19.706], [0.361, 8.6, 21.969], [2.114, 5.842, 23.742], [5.613, 4.475, 22.266], [4.661, 7.117, 18.162], [3.684, 0.779, 19.613], [9.186, 3.807, 15.929], [5.611, 9.723, 22.268], [9.115, 4.473, 22.269], [7.539, 5.965, 19.718], [7.046, 7.763, 19.025], [9.142, 4.644, 20.15], [0.12, 2.37, 15.582], [5.381, 1.894, 19.421], [2.109, 3.032, 23.798], [7.389, 2.39, 17.961], [3.862, 3.358, 21.981], [9.08, 2.033, 19.813], [4.038, 4.64, 17.854], [3.846, 5.843, 19.626], [1.619, 3.839, 16.05], [9.11, 0.592, 23.736], [3.862, 8.606, 21.983], [0.36, 0.626, 21.784], [4.355, 2.581, 15.374], [7.988, 5.228, 17.933], [7.36, 5.885, 21.788], [0.148, 2.189, 17.719], [9.005, 8.671, 18.608], [9.112, 3.034, 23.795], [5.609, 5.844, 23.74], [9.461, 0.84, 15.06], [7.362, 1.889, 23.365], [0.436, 6.107, 19.68], [7.36, 8.606, 21.981], [2.11, 0.59, 23.734], [3.86, 1.885, 23.366], [9.045, 3.48, 18.297], [7.326, 10.125, 18.061], [0.255, 4.822, 18.148], [9.835, 5.953, 16.435], [1.143, 3.204, 11.24], [5.682, 5.062, 20.092], [4.665, 9.102, 14.226], [6.165, 4.526, 15.902], [1.994, 8.725, 16.264], [8.157, 6.372, 14.818], [7.57, 4.481, 14.209], [4.91, 10.412, 12.825], [4.237, 0.355, 10.98], [3.734, 9.691, 18.315], [5.424, 2.936, 17.372], [3.72, 5.938, 15.017], [2.462, 5.24, 12.928], [2.648, 3.619, 14.292], [0.173, 9.961, 18.21], [1.967, 9.948, 20.108], [8.167, 1.182, 11.229], [8.592, 7.878, 16.753], [2.008, 3.462, 18.1]]}, "structure_after_r2SCAN": {"cell_angstrom": [10.5, 10.5, 29.0], "elements": "O O O O O O Si O O O O Si O Si O O O O O O Si Si O O O Si O O Si Si O O Si O O O Si Si O O O Si O Si O Si O O O O O Si Si Si O O Si Si O Si O Si O Si O O O Si O O O Si O Hf Hf O O Hf O Hf Hf O O Hf O O Hf O O O O O Hf Hf Hf O O O O O O Hf O Hf O O O Hf O Hf O Hf Hf Hf O O Hf O O O O O O Hf O O O O O O O O Hf O O O Hf Hf O O Hf Hf O O Lu O O Lu O O O Lu O Lu O Lu O O Lu O O Lu O Lu", "tags": "01110010100100101010101110010100001011001011010001100111001001001101110112221122112222222111111122212222122211122111112121111222112112212122211111111111111111111111", "positions_angstrom": [[5.513, 0.102, 5.514], [9.578, 0.95, 9.887], [10.31, 5.369, 11.857], [6.077, 7.003, 10.424], [1.048, 9.253, 6.277], [4.401, 6.578, 8.402], [4.329, 3.614, 9.678], [0.268, 1.223, 5.473], [6.477, 5.05, 12.389], [9.171, 1.807, 7.459], [7.974, 6.078, 5.344], [3.517, 1.15, 15.671], [6.774, 4.021, 6.323], [9.333, 6.546, 8.086], [0.541, 3.234, 13.567], [2.059, 8.61, 8.591], [8.86, 3.173, 12.203], [5.366, 3.629, 8.404], [9.508, 6.651, 9.699], [2.837, 3.448, 8.964], [5.068, 7.694, 9.343], [8.251, 4.642, 6.123], [4.488, 4.975, 10.586], [8.891, 10.517, 12.44], [4.438, 10.309, 15.632], [6.03, 10.327, 8.528], [4.247, 4.987, 6.36], [6.333, 0.251, 10.041], [10.263, 1.562, 8.611], [2.24, 8.715, 10.188], [8.074, 7.434, 7.531], [4.642, 2.486, 6.105], [9.298, 1.867, 5.839], [9.106, 3.44, 5.401], [0.75, 6.668, 14.845], [2.879, 0.58, 6.013], [10.411, 3.736, 12.145], [0.335, 6.29, 10.595], [4.71, 0.629, 7.987], [7.489, 8.835, 5.418], [3.446, 1.678, 17.272], [4.408, 0.924, 6.397], [1.255, 7.606, 10.923], [1.271, 8.155, 14.642], [7.22, 0.104, 7.474], [5.48, 5.892, 11.48], [5.75, 8.758, 8.291], [9.016, 5.047, 7.512], [2.831, 7.26, 6.457], [0.13, 9.078, 13.964], [2.207, 10.16, 10.826], [1.318, 0.357, 6.393], [1.547, 7.996, 7.183], [1.405, 3.765, 9.629], [4.614, 6.867, 12.572], [1.284, 5.369, 9.669], [7.268, 7.373, 6.098], [4.265, 6.544, 6.78], [6.069, 7.683, 15.498], [5.257, 3.793, 6.792], [1.049, 0.831, 7.93], [3.226, 6.439, 13.345], [5.643, 7.14, 6.138], [7.098, 10.354, 5.862], [4.539, 2.428, 10.724], [3.925, 8.443, 10.265], [0.276, 7.023, 7.466], [9.272, 9.99, 13.877], [2.635, 7.975, 13.62], [0.24, 3.111, 8.782], [8.124, 0.929, 5.201], [7.695, 7.72, 15.105], [2.13, 4.733, 19.734], [0.294, 1.924, 23.038], [0.295, 7.179, 23.036], [5.547, 3.077, 23.46], [0.175, 7.418, 17.753], [5.052, 5.922, 16.209], [9.048, 8.328, 23.461], [9.046, 9.764, 21.932], [0.224, 0.899, 19.324], [8.935, 10.049, 19.818], [2.04, 8.326, 23.462], [7.294, 7.18, 23.041], [7.294, 0.674, 21.452], [3.794, 0.674, 21.45], [2.045, 4.513, 21.94], [5.545, 8.328, 23.469], [9.045, 5.886, 23.41], [5.563, 9.924, 19.746], [2.059, 1.238, 14.964], [2.208, 7.203, 19.22], [5.586, 9.014, 17.923], [1.782, 8.781, 17.966], [7.241, 0.994, 19.249], [9.164, 7.242, 19.687], [7.298, 3.401, 21.645], [3.795, 5.926, 21.454], [0.298, 5.917, 21.457], [7.927, 9.039, 14.226], [0.296, 3.391, 21.647], [3.794, 7.177, 23.041], [5.542, 0.636, 23.406], [2.044, 9.762, 21.931], [1.989, 1.958, 19.437], [0.295, 8.641, 21.638], [2.047, 5.884, 23.411], [5.546, 4.517, 21.935], [4.598, 7.133, 17.838], [3.646, 0.774, 19.302], [9.22, 3.735, 15.691], [5.544, 9.765, 21.937], [9.048, 4.515, 21.939], [7.476, 6.0, 19.38], [6.979, 7.771, 18.627], [9.077, 4.675, 19.822], [0.164, 2.26, 15.374], [5.342, 1.898, 19.115], [2.043, 3.073, 23.468], [7.361, 2.371, 17.638], [3.795, 3.4, 21.65], [9.026, 2.053, 19.51], [4.034, 4.613, 17.571], [3.795, 5.866, 19.296], [1.676, 3.731, 15.805], [9.044, 0.634, 23.405], [3.796, 8.648, 21.652], [0.294, 0.667, 21.453], [4.37, 2.429, 15.074], [7.916, 5.231, 17.608], [7.294, 5.927, 21.457], [0.141, 2.165, 17.482], [8.941, 8.683, 18.266], [9.045, 3.076, 23.465], [5.543, 5.886, 23.409], [9.481, 0.727, 14.908], [7.295, 1.93, 23.034], [0.376, 6.118, 19.354], [7.294, 8.648, 21.65], [2.043, 0.632, 23.403], [3.794, 1.926, 23.036], [8.995, 3.478, 17.98], [7.279, 10.134, 17.71], [0.227, 4.806, 17.846], [9.845, 5.933, 16.136], [1.083, 3.188, 11.138], [5.626, 5.102, 19.784], [4.71, 9.022, 13.994], [6.151, 4.437, 15.603], [1.962, 8.753, 15.976], [8.187, 6.29, 14.522], [7.647, 4.349, 13.946], [4.96, 10.439, 12.702], [4.205, 0.396, 10.891], [3.66, 9.662, 18.06], [5.393, 2.89, 17.048], [3.701, 5.907, 14.841], [2.5, 5.207, 12.72], [2.693, 3.544, 14.04], [0.115, 9.961, 17.897], [1.885, 9.961, 19.797], [8.067, 1.275, 11.144], [8.61, 7.851, 16.414], [2.002, 3.456, 17.855]]}, "run_times": ["melt and quench of 2 cells with the learned potential PET-MAD, 64 runs (164 atoms): 2,737 to 4,659 s each on 4 vCPUs (AMD EPYC, Intel Xeon).", "r²SCAN relaxation, 128 runs (164 atoms): 130 to 1,307 s each on 16 vCPUs (AMD EPYC, Intel Xeon).", "HSE06 single point, 4 runs (164 atoms): 473 to 563 s each on 16 vCPUs (AMD EPYC)."]}